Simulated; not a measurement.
{"formula": "CsCuPS3", "space_group": "P2_1/c", "property": "electric field gradients and quadrupole couplings", "method": {"name": "r²SCAN+rVV10", "program": "dft", "known_error": "In our tests on 74 crystals, 83 quadrupole couplings of various elements lay typically 10% from the measured ones, and within 25% four times in five, though small ones can be far off."}, "notes": ["The gradients are for atoms at rest. Vzz is the tensor's principal value of largest size. A coupling is the size of eQVzz/h, for the isotope's tabulated quadrupole moment Q (Stone, IAEA, INDC(NDS)-0833, 2021). A site's number counts its element's sites in the structure's order.", "The remaining notes are on the crystal's structure and ground state.", "r²SCAN+rVV10 puts Cu's and Ag's filled d levels too high, so such a compound's gap is typically 0.6 to 1.1 eV too narrow, and can close."], "caution": "Some of these results are doubtful; see the notes after them.", "structure": {"cell": {"a": 9.46, "b": 12.731, "c": 10.28, "beta": 103.78}, "sites": [["Cs", "4e", 0.1148, 0.1824, 0.1216], ["Cs", "4e", 0.3639, 0.6532, 0.8306], ["Cu", "4e", 0.0475, 0.0473, 0.4032], ["Cu", "4e", 0.4778, 0.5994, 0.4595], ["P", "4e", 0.217, 0.0375, 0.8351], ["P", "4e", 0.2858, 0.5424, 0.164], ["S", "4e", 0.0047, 0.0759, 0.7611], ["S", "4e", 0.1381, 0.6602, 0.1079], ["S", "4e", 0.2503, 0.572, 0.4832], ["S", "4e", 0.2776, 0.0686, 0.5192], ["S", "4e", 0.342, 0.169, 0.8829], ["S", "4e", 0.4917, 0.5937, 0.242]], "relaxed_in": "r²SCAN+rVV10", "starting_structure": "a calculated one from the Materials Project"}, "values": {"sites": {"Cs1": {"Vzz_1e21_V_per_m2": 3.84, "asymmetry": 0.84, "isotope": "133Cs", "quadrupole_coupling_size_MHz": 0.319, "highest_NQR_line_MHz": 0.063}, "Cs2": {"Vzz_1e21_V_per_m2": -4.97, "asymmetry": 0.91, "isotope": "133Cs", "quadrupole_coupling_size_MHz": 0.413, "highest_NQR_line_MHz": 0.081}, "Cu1": {"Vzz_1e21_V_per_m2": 10.8, "asymmetry": 0.06, "Vzz_axis": "at 82° to its shortest bond (to S)", "isotope": "63Cu", "quadrupole_coupling_size_MHz": 57.4, "highest_NQR_line_MHz": 28.7}, "Cu2": {"Vzz_1e21_V_per_m2": 10.8, "asymmetry": 0.07, "Vzz_axis": "at 81° to its shortest bond (to S)", "isotope": "63Cu", "quadrupole_coupling_size_MHz": 57.4, "highest_NQR_line_MHz": 28.7}, "P1": {"Vzz_1e21_V_per_m2": -1.11, "asymmetry": 0.27}, "P2": {"Vzz_1e21_V_per_m2": -0.91, "asymmetry": 0.15}, "S1": {"Vzz_1e21_V_per_m2": 17.0, "asymmetry": 0.42, "isotope": "33S", "quadrupole_coupling_size_MHz": 28.5, "highest_NQR_line_MHz": 14.7}, "S2": {"Vzz_1e21_V_per_m2": 16.8, "asymmetry": 0.49, "isotope": "33S", "quadrupole_coupling_size_MHz": 28.3, "highest_NQR_line_MHz": 14.7}, "S3": {"Vzz_1e21_V_per_m2": 16.8, "asymmetry": 0.48, "isotope": "33S", "quadrupole_coupling_size_MHz": 28.3, "highest_NQR_line_MHz": 14.7}, "S4": {"Vzz_1e21_V_per_m2": 18.1, "asymmetry": 0.28, "isotope": "33S", "quadrupole_coupling_size_MHz": 30.4, "highest_NQR_line_MHz": 15.4}, "S5": {"Vzz_1e21_V_per_m2": 18.0, "asymmetry": 0.27, "isotope": "33S", "quadrupole_coupling_size_MHz": 30.3, "highest_NQR_line_MHz": 15.3}, "S6": {"Vzz_1e21_V_per_m2": 17.4, "asymmetry": 0.42, "isotope": "33S", "quadrupole_coupling_size_MHz": 29.2, "highest_NQR_line_MHz": 15.0}}}, "ground_state": {"method": "r²SCAN+rVV10", "program": "dft", "energy_above_hull_meV_per_atom": 0, "magnetic_order": "none"}, "notes_on_the_results": {"notes": ["By Löwdin's projections, Cu1's d orbitals hold 9.79 electrons, and dxy + dx²−y² − (dxz + dyz)/2 − dz² is −0.03, with z along the axis of Vzz; Cu2's d orbitals hold 9.79 electrons, and dxy + dx²−y² − (dxz + dyz)/2 − dz² is −0.03, with z along the axis of Vzz. These counts move charge from anions to cations, so they compare only between sites with like neighbours, and to about 0.03 electron. A positive imbalance makes Vzz more positive, but uneven p orbitals, which aren't counted, often outweigh it.", "Where the asymmetry is near 1, Vzz's sign and axis say little."]}, "run_times": {"this_property": ["r²SCAN+rVV10 single point with electric field gradients (48 atoms, 36 k-points): 53 s on 16 vCPUs (AMD EPYC).", "r²SCAN+rVV10 single point (48 atoms, 36 k-points): 90 s on 16 vCPUs (AMD EPYC).", "Together these used 38 vCPU-minutes."]}}